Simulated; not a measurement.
{"formula": "Hf(CN2)2", "space_group": "Pbcn", "property": "phonon spectrum", "method": {"name": "harmonic phonons by finite displacements in r²SCAN", "program": "The DFT code for the forces and phonopy 4.13 for the interpolation, with our own scripts for the force constants and sums", "known_error": "In our tests of r²SCAN on insulators without moments, the highest optical frequency at Γ, without any longitudinal shift, was typically 1.3% from the measured one (91 crystals) and the entropy at 298 K 1.2% (62), with nine in ten within about 6 and 4%, but one soft polar mode was 30% too low."}, "notes": ["The force constants are from frozen waves at 8 distinct wavevectors, on a superlattice that is at least 11 Å across.", "The LO–TO splitting is from Born charges and ε∞ found by perturbation theory with r²SCAN.", "The sums over the modes are given whether or not the crystal survives to each temperature, and leave out anharmonicity and thermal expansion.", "An instability between the calculated wavevectors could be missed, as could a weak one to a uniform strain.", "The Debye temperature is that of a Debye spectrum with the same mean frequency, and can lie far from the usual one, which rests on the sound waves.", "The dispersion's lines are in the reciprocal axes of the conventional cell, and run from Γ up to the wave that doubles the primitive cell. A point with * is interpolated, which is least sure for the lowest branches, and can make a real mode imaginary. At ζ = 0 the longitudinal modes have their shift for that direction.", "Wavevectors q are in the reciprocal axes of the conventional cell.", "The values leave out spin–orbit coupling.", "The remaining notes are on the crystal's structure and ground state.", "The gap in r²SCAN is typically 20 to 30% too narrow, by our tests."], "values": {"has_imaginary_modes": false, "highest_frequency_cm-1": 2312, "optical_frequencies_at_gamma_cm-1": [60, 84, 86, 94, 106, 107, 110, 125, 132, 135, 135, 136, 139, 154, 162, 164, 169, 171, 174, 174, 174, 202, 202, 211, 212, 222, 226, 232, 237, 238, 266, 272, 272, 323, 328, 350, 361, 377, 379, 382, 399, 401, 404, 408, 416, 426, 484, 493, 496, 605, 606, 606, 609, 609, 612, 615, 620, 649, 657, 661, 663, 669, 671, 687, 690, 1384, 1388, 1389, 1390, 1391, 1396, 1402, 1415, 2092, 2099, 2116, 2121, 2127, 2157, 2160, 2312], "frequencies_at_zone_boundary_cm-1": {"q = (1/2, 1/2, 0)": [23, 23, 43, 43, 97, 97, 103, 103, 115, 115, 124, 124, 137, 137, 140, 140, 153, 153, 155, 155, 172, 172, 178, 178, 195, 195, 222, 222, 226, 226, 242, 242, 255, 255, 256, 256, 329, 329, 355, 355, 380, 380, 392, 392, 400, 400, 420, 420, 481, 481, 491, 491, 607, 607, 609, 609, 613, 613, 615, 615, 656, 656, 659, 659, 671, 671, 690, 690, 1386, 1386, 1392, 1392, 1393, 1393, 1408, 1408, 2119, 2119, 2120, 2120, 2160, 2160, 2282, 2282], "q = (0, 1/2, 0)": [37, 37, 70, 70, 76, 76, 99, 99, 113, 113, 119, 119, 131, 131, 154, 154, 161, 161, 161, 161, 173, 173, 187, 187, 205, 205, 215, 215, 217, 217, 229, 229, 249, 249, 273, 273, 346, 346, 364, 364, 382, 382, 386, 386, 413, 413, 417, 417, 457, 457, 502, 502, 607, 607, 609, 609, 611, 611, 619, 619, 654, 654, 663, 663, 668, 668, 697, 697, 1384, 1384, 1387, 1387, 1399, 1399, 1407, 1407, 2105, 2105, 2114, 2114, 2141, 2141, 2285, 2285], "q = (1/2, 0, 0)": [43, 43, 64, 64, 95, 95, 108, 108, 120, 120, 121, 121, 142, 142, 146, 146, 152, 152, 153, 153, 159, 159, 192, 192, 192, 192, 212, 212, 223, 223, 236, 236, 253, 253, 260, 260, 356, 356, 359, 359, 383, 383, 395, 395, 397, 397, 413, 413, 491, 491, 497, 497, 606, 606, 606, 606, 611, 611, 617, 617, 652, 652, 665, 665, 668, 668, 688, 688, 1385, 1385, 1389, 1389, 1399, 1399, 1405, 1405, 2110, 2110, 2118, 2118, 2153, 2153, 2307, 2307], "q = (0, 0, 1/2)": [49, 49, 60, 60, 83, 83, 100, 100, 121, 121, 132, 132, 141, 141, 149, 149, 154, 154, 154, 154, 164, 164, 175, 175, 192, 192, 201, 201, 228, 228, 230, 230, 270, 270, 278, 278, 347, 347, 354, 354, 367, 367, 399, 399, 404, 404, 420, 420, 466, 466, 492, 492, 606, 606, 609, 609, 611, 611, 613, 613, 664, 664, 666, 666, 673, 673, 691, 691, 1385, 1385, 1386, 1386, 1400, 1400, 1404, 1404, 2106, 2106, 2120, 2120, 2147, 2147, 2230, 2230], "q = (1/2, 0, 1/2)": [57, 57, 57, 57, 101, 101, 101, 101, 119, 119, 119, 119, 134, 134, 134, 134, 162, 162, 162, 162, 185, 185, 185, 185, 195, 195, 195, 195, 232, 232, 232, 232, 258, 258, 258, 258, 340, 340, 340, 340, 394, 394, 394, 394, 408, 408, 408, 408, 483, 483, 483, 483, 607, 607, 607, 607, 612, 612, 612, 612, 665, 665, 665, 665, 679, 679, 679, 679, 1387, 1387, 1387, 1387, 1401, 1401, 1401, 1401, 2112, 2112, 2112, 2112, 2200, 2200, 2200, 2200], "q = (1/2, 1/2, 1/2)": [57, 57, 57, 57, 89, 89, 89, 89, 113, 113, 113, 113, 143, 143, 143, 143, 155, 155, 155, 155, 178, 178, 178, 178, 204, 204, 204, 204, 239, 239, 239, 239, 258, 258, 258, 258, 353, 353, 353, 353, 377, 377, 377, 377, 406, 406, 406, 406, 483, 483, 483, 483, 609, 609, 609, 609, 611, 611, 611, 611, 665, 665, 665, 665, 677, 677, 677, 677, 1386, 1386, 1386, 1386, 1402, 1402, 1402, 1402, 2120, 2120, 2120, 2120, 2195, 2195, 2195, 2195], "q = (0, 1/2, 1/2)": [63, 63, 63, 63, 100, 100, 100, 100, 128, 128, 128, 128, 141, 141, 141, 141, 149, 149, 149, 149, 180, 180, 180, 180, 191, 191, 191, 191, 229, 229, 229, 229, 271, 271, 271, 271, 339, 339, 339, 339, 389, 389, 389, 389, 413, 413, 413, 413, 480, 480, 480, 480, 609, 609, 609, 609, 611, 611, 611, 611, 664, 664, 664, 664, 680, 680, 680, 680, 1386, 1386, 1386, 1386, 1401, 1401, 1401, 1401, 2111, 2111, 2111, 2111, 2198, 2198, 2198, 2198]}, "dispersion_cm-1": {"(ζ, 0, 0)": {"ζ = 0": [0, 0, 0, 60, 84, 86, 94, 106, 107, 110, 125, 132, 135, 136, 136, 139, 154, 165, 169, 171, 174, 174, 174, 175, 202, 202, 211, 212, 222, 227, 232, 237, 238, 266, 272, 272, 328, 350, 356, 377, 379, 382, 399, 401, 404, 408, 416, 426, 482, 484, 493, 496, 605, 606, 606, 609, 609, 612, 615, 620, 649, 657, 661, 664, 669, 671, 687, 690, 1387, 1388, 1389, 1390, 1391, 1396, 1402, 1415, 2092, 2099, 2121, 2127, 2157, 2160, 2301, 2312], "ζ = 1/4*": [25, 33, 55, 69, 88, 88, 93, 102, 111, 118, 130, 132, 134, 135, 138, 139, 145, 153, 160, 164, 168, 178, 188, 191, 194, 197, 210, 211, 217, 226, 231, 239, 245, 264, 264, 267, 337, 353, 357, 374, 381, 382, 397, 400, 404, 404, 405, 422, 486, 490, 493, 498, 605, 606, 606, 607, 610, 612, 616, 619, 650, 655, 662, 665, 668, 670, 687, 689, 1386, 1387, 1388, 1390, 1395, 1398, 1402, 1412, 2101, 2103, 2118, 2126, 2155, 2157, 2303, 2310], "ζ = 1/2": [43, 43, 64, 64, 95, 95, 108, 108, 120, 120, 121, 121, 142, 142, 146, 146, 152, 152, 153, 153, 159, 159, 192, 192, 192, 192, 212, 212, 223, 223, 236, 236, 253, 253, 260, 260, 356, 356, 359, 359, 383, 383, 395, 395, 397, 397, 413, 413, 491, 491, 497, 497, 606, 606, 606, 606, 611, 611, 617, 617, 652, 652, 665, 665, 668, 668, 688, 688, 1385, 1385, 1389, 1389, 1399, 1399, 1405, 1405, 2110, 2110, 2118, 2118, 2153, 2153, 2307, 2307]}, "(0, ζ, 0)": {"ζ = 0": [0, 0, 0, 60, 84, 86, 94, 106, 107, 110, 125, 132, 135, 135, 136, 139, 154, 162, 165, 169, 171, 174, 174, 195, 202, 202, 211, 212, 222, 226, 232, 237, 238, 270, 272, 272, 323, 350, 361, 377, 379, 382, 399, 401, 404, 408, 416, 426, 439, 484, 493, 496, 605, 606, 606, 609, 612, 615, 619, 620, 649, 657, 661, 663, 669, 671, 687, 704, 1384, 1389, 1389, 1390, 1391, 1396, 1402, 1415, 2092, 2099, 2116, 2121, 2127, 2157, 2258, 2312], "ζ = 1/4*": [19, 36, 44, 54, 84, 91, 97, 102, 106, 108, 124, 126, 132, 137, 140, 150, 152, 156, 164, 166, 170, 175, 193, 195, 202, 202, 202, 210, 227, 227, 231, 234, 235, 262, 272, 274, 332, 349, 359, 378, 380, 383, 386, 398, 405, 411, 419, 420, 446, 472, 499, 500, 605, 607, 608, 608, 612, 614, 619, 620, 651, 658, 658, 666, 668, 669, 690, 702, 1383, 1386, 1388, 1388, 1395, 1400, 1401, 1412, 2096, 2104, 2113, 2124, 2127, 2153, 2266, 2304], "ζ = 1/2": [37, 37, 70, 70, 76, 76, 99, 99, 113, 113, 119, 119, 131, 131, 154, 154, 161, 161, 161, 161, 173, 173, 187, 187, 205, 205, 215, 215, 217, 217, 229, 229, 249, 249, 273, 273, 346, 346, 364, 364, 382, 382, 386, 386, 413, 413, 417, 417, 457, 457, 502, 502, 607, 607, 609, 609, 611, 611, 619, 619, 654, 654, 663, 663, 668, 668, 697, 697, 1384, 1384, 1387, 1387, 1399, 1399, 1407, 1407, 2105, 2105, 2114, 2114, 2141, 2141, 2285, 2285]}, "(0, 0, ζ)": {"ζ = 0": [0, 0, 0, 60, 84, 86, 94, 106, 107, 110, 125, 132, 135, 135, 136, 139, 154, 162, 165, 171, 174, 174, 174, 177, 202, 202, 212, 221, 222, 226, 232, 238, 255, 266, 272, 272, 323, 328, 361, 377, 379, 382, 389, 401, 404, 408, 416, 426, 436, 484, 493, 496, 605, 606, 609, 609, 609, 612, 615, 620, 657, 661, 663, 669, 671, 687, 690, 691, 1384, 1388, 1389, 1390, 1391, 1396, 1402, 1415, 2092, 2116, 2121, 2127, 2135, 2157, 2160, 2312], "ζ = 1/4*": [27, 39, 48, 67, 85, 90, 94, 100, 101, 120, 129, 131, 132, 139, 142, 143, 151, 158, 162, 164, 167, 174, 174, 185, 187, 203, 206, 206, 227, 227, 228, 245, 251, 273, 274, 276, 333, 335, 355, 361, 377, 386, 392, 398, 404, 405, 417, 424, 445, 487, 487, 493, 605, 606, 609, 609, 609, 612, 613, 617, 659, 663, 666, 668, 670, 681, 690, 691, 1384, 1387, 1388, 1389, 1395, 1397, 1401, 1412, 2096, 2116, 2118, 2124, 2138, 2156, 2179, 2286], "ζ = 1/2": [49, 49, 60, 60, 83, 83, 100, 100, 121, 121, 132, 132, 141, 141, 149, 149, 154, 154, 154, 154, 164, 164, 175, 175, 192, 192, 201, 201, 228, 228, 230, 230, 270, 270, 278, 278, 347, 347, 354, 354, 367, 367, 399, 399, 404, 404, 420, 420, 466, 466, 492, 492, 606, 606, 609, 609, 611, 611, 613, 613, 664, 664, 666, 666, 673, 673, 691, 691, 1385, 1385, 1386, 1386, 1400, 1400, 1404, 1404, 2106, 2106, 2120, 2120, 2147, 2147, 2230, 2230]}}, "density_of_states": {"bin_width_cm-1": 200, "percent_of_modes": [31, 21, 10, 19, 0, 0, 6, 3, 0, 0, 7, 2]}, "mean_frequency_cm-1": 606, "mean_frequency_by_element_cm-1": {"Hf": 146, "C": 867, "N": 591}, "debye_temperature_of_the_mean_frequency_K": 1163, "widest_gap_cm-1": 679, "branch_groups": [{"branches": 36, "range_cm-1": [0, 278], "kinetic_energy_percent": {"N": 56, "Hf": 31, "C": 12}}, {"branches": 12, "range_cm-1": [323, 426], "kinetic_energy_percent": {"N": 71, "C": 25}}, {"branches": 4, "range_cm-1": [436, 503], "kinetic_energy_percent": {"N": 59, "C": 37}}, {"branches": 8, "range_cm-1": [605, 620], "kinetic_energy_percent": {"C": 66, "N": 34}}, {"branches": 8, "range_cm-1": [649, 704], "kinetic_energy_percent": {"C": 51, "N": 49}}, {"branches": 8, "range_cm-1": [1383, 1415], "kinetic_energy_percent": {"N": 98}}, {"branches": 8, "range_cm-1": [2092, 2312], "kinetic_energy_percent": {"C": 70, "N": 30}}], "zero_point_energy_meV_per_atom": 112.8, "vibrational_free_energy_meV_per_atom": {"50 K": 113, "100 K": 111, "200 K": 102, "298 K": 86, "600 K": 8, "1000 K": -144}, "vibrational_entropy_J_per_K_mol_atoms": {"50 K": 1.6, "100 K": 5.2, "200 K": 12.3, "298 K": 18.1, "600 K": 30.8, "1000 K": 41.8}, "isochoric_heat_capacity_J_per_K_mol_atoms": {"50 K": 3.2, "100 K": 7.5, "200 K": 13.0, "298 K": 16.0, "600 K": 20.2, "1000 K": 22.5}, "isochoric_specific_heat_at_298_K_J_per_g_K": 0.433, "mean_on_site_force_constant_N_per_m": {"Hf": 328, "C": 917, "N": 546}, "rms_displacement_along_one_axis_at_298_K_Å": {"Hf": 0.081, "C": 0.106, "N": 0.122}, "rms_displacement_along_one_axis_at_0_K_Å": {"Hf": 0.031, "C": 0.061, "N": 0.067}, "rms_displacement_by_axis_at_298_K_Å": {"Hf": {"a": 0.068, "b": 0.088, "c": 0.086}, "C": {"a": 0.095, "b": 0.114, "c": 0.109}, "N": {"a": 0.104, "b": 0.132, "c": 0.128}}}, "structure": {"cell": {"a": 9.234, "b": 8.236, "c": 5.945}, "sites": [["Hf", "4c", 0, 0.1135, 0.25], ["C", "8d", 0.2353, 0.1449, 0.6118], ["N", "8d", 0.1208, 0.0744, 0.5607], ["N", "8d", 0.1546, 0.2872, 0.1579]], "relaxed_in": "r²SCAN", "starting_structure": "a calculated one from the Open Quantum Materials Database"}, "ground_state": {"method": "r²SCAN", "program": "dft", "energy_above_hull_meV_per_atom": 25, "magnetic_order": "none"}, "notes_on_the_results": {"notes": ["The optical frequencies at Γ are without the shift of the longitudinal modes, which takes none above the highest.", "The zone's boundary is listed only where a wave doubles the cell. The softest mode there has 76% of its kinetic energy on Hf and 19% on N."]}, "run_times": {"this_property": ["r²SCAN single point (28 atoms, 64 k-points): 43 s on 4 vCPUs (AMD EPYC).", "r²SCAN single point, 99 runs: from 17 s (28 atoms, 64 k-points) to 2.2 min (56 atoms, 32 k-points) on 16 vCPUs, summing to 68 min.", "r²SCAN DFPT permittivity and Born charges with their ground state (28 atoms, 24 k-points, further k-points of its own for the field's response): 27 s on 16 vCPUs (AMD EPYC).", "phonopy, phonon spectrum and thermal properties from given force constants (28 atoms): 5 s on 4 vCPUs (AMD EPYC).", "phonopy, phonon density of states from given force constants (28 atoms): 2 s on 4 vCPUs (AMD EPYC).", "phonopy, phonon dispersion from given force constants (28 atoms): 2 s on 4 vCPUs (AMD EPYC).", "Together these used 18 vCPU-hours."]}}